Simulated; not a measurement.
{"formula": "Sr5Pd2Bi5", "space_group": "C2/m", "property": "Bader charges", "method": {"name": "r²SCAN+rVV10, with Bader's analysis of the density", "program": "our DFT code", "known_error": "In our tests on over 100 crystals, our DFT code's and VASP's mean charges of an element differed by 0.01 e in the median, and by about 0.3 e at most, in perchlorates, where our DFT code's match a calculation with all the electrons."}, "notes": ["Sites are numbered by element in the order of the structure's list, and are given only where an element's atoms differ by 0.05 e or more.", "A Bader charge is not an oxidation state: in a salt it's usually smaller, and in an alloy it also counts how the atoms share the space.", "Our own script averages the atoms' charges, and gives any maximum of the density on a bond between two like atoms of a non-metal or metalloid to those atoms.", "Electrons between the atoms, as in an electride, count as an atom's unless the density has a maximum there.", "The values leave out spin–orbit coupling."], "values": {"mean_charges_e": {"Sr": 1.38, "Pd": -0.83, "Bi": -1.05}, "charges_of_unlike_sites_e": {"Sr1": 1.42, "Sr2": 1.38, "Sr3": 1.37, "Bi1": -0.63, "Bi2": -1.01, "Bi3": -1.3}, "mean_basin_volumes_Å3": {"Sr": 21.0, "Pd": 27.6, "Bi": 43.8}}, "structure": {"cell": {"a": 17.159, "b": 4.721, "c": 12.4, "beta": 131.03}, "sites": [["Sr", "2a", 0, 0, 0], ["Sr", "4i", 0.1189, 0, 0.4233], ["Sr", "4i", 0.1985, 0, 0.825], ["Pd", "4i", 0.3601, 0, 0.7483], ["Bi", "2d", 0, 0.5, 0.5], ["Bi", "4i", 0.247, 0, 0.3061], ["Bi", "4i", 0.4451, 0, 0.1689]], "relaxed_in": "r²SCAN+rVV10", "starting_structure": "a calculated one from the Alexandria database"}, "ground_state": {"method": "r²SCAN+rVV10", "program": "our DFT code", "energy_above_hull_meV_per_atom": 6, "magnetic_order": "none"}, "run_times": {"this_property": ["Our DFT code, r²SCAN+rVV10 single point with Bader charges (12 atoms, 288 k-points): 29 s on 16 vCPUs (AMD EPYC)."]}}